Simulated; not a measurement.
{"formula": "Pu2Ni4GaSi3", "space_group": "P-4m2", "property": "Bader charges", "method": {"name": "r²SCAN, with Bader's analysis of the density", "program": "our DFT code", "known_error": "In our tests on over 100 crystals, our DFT code's and VASP's mean charges of an element differed by 0.01 e in the median, and by about 0.3 e at most, in perchlorates, where our DFT code's match a calculation with all the electrons."}, "notes": ["Sites are numbered by element in the order of the structure's list, and are given only where an element's atoms differ by 0.05 e or more.", "A Bader charge is not an oxidation state: in a salt it's usually smaller, and in an alloy it also counts how the atoms share the space.", "Our own script averages the atoms' charges, and gives any maximum of the density on a bond between two like atoms of a non-metal or metalloid to those atoms.", "Electrons between the atoms, as in an electride, count as an atom's unless the density has a maximum there.", "The values leave out spin–orbit coupling.", "The remaining notes are on the crystal's structure and ground state.", "A partly filled 5f shell has several states in r²SCAN, and a calculation can end in one that is up to 0.1 eV per atom above the lowest, with another gap and another ranking of the magnetic orders. In our tests, r²SCAN's volumes for metals with moments on plutonium ran from 6% too small to 10% too large.", "The ground state's moments on plutonium are the spins alone, without the orbital moments that spin–orbit coupling brings. The real moments on plutonium, and their order, may be quite different, and in many such metals they vanish.", "DFT can miss strong correlation in the 5f bands of plutonium, so the real states at the Fermi level may be quite different.", "r²SCAN can give a metal moments that are too large, or that the real one lacks, and can choose the wrong order."], "caution": "The crystal's structure or ground state is in some doubt; see the notes after the results.", "structure": {"cell": {"a": 3.998, "c": 9.498}, "sites": [["Pu", "2g", 0, 0.5, 0.2461], ["Ni", "1a", 0, 0, 0], ["Ni", "1b", 0.5, 0.5, 0], ["Ni", "2g", 0, 0.5, 0.6324], ["Ga", "1c", 0.5, 0.5, 0.5], ["Si", "1d", 0, 0, 0.5], ["Si", "2g", 0, 0.5, 0.873]], "relaxed_in": "r²SCAN", "starting_structure": "a calculated one from the Alexandria database"}, "values": {"mean_charges_e": {"Pu": 1.45, "Ni": -0.67, "Ga": 0.11, "Si": -0.12}, "charges_of_unlike_sites_e": {"Ni1": -0.54, "Ni2": -0.54, "Ni3": -0.8}, "mean_basin_volumes_Å3": {"Pu": 19.1, "Ni": 13.9, "Ga": 13.6, "Si": 14.7}}, "ground_state": {"method": "r²SCAN", "program": "our DFT code", "energy_above_hull_meV_per_atom": 0, "magnetic_order": "antiferromagnetic"}, "notes_on_the_results": {"notes": ["The remaining notes are on the crystal's structure and ground state.", "In its magnetic order, a distortion strains the crystal by up to 0.3% and shifts atoms by up to 0.04 Å, which is averaged out in the structure that is given."]}, "run_times": {"this_property": ["Our DFT code, r²SCAN single point with Bader charges (20 atoms, 300 k-points, spin-polarised): 2.7 min on 16 vCPUs (AMD EPYC)."]}}